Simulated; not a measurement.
{"formula": "K3AgTe4", "space_group": "Immm", "property": "optical response and colour of a metal", "method": {"name": "r²SCAN+rVV10", "program": "dft", "known_error": "In our tests on 21 metals, its reflectance near 633 nm missed the measured one by 4 percentage points in the median, but by 19 to 28 in copper, TiN and AuAl₂, and in an earlier test by 38 in VN."}, "notes": ["The spectrum is that of independent particles, without local fields or spin–orbit coupling. The free electrons' damping isn't calculated, but taken as 0.1 eV. The transitions between bands are smeared by 0.1 eV, and their lifetimes, which would smooth peaks and dips, are left out.", "The lowest plasmon is taken as the first energy at which ε₁ rises through zero with an ε₂ under 2, or under 5 if that zero is sharp. The strongest peak of energy loss can lie far higher. Over 8 eV ε₁ often grazes zero, so the plasmon can be many eV wide, and another zero could have counted. Its energy hasn't been tested against measurement."], "caution": "Some of these results are doubtful; see the notes after them.", "structure": {"cell": {"a": 5.326, "b": 6.359, "c": 18.198}, "sites": [["K", "2a", 0, 0, 0], ["K", "4j", 0.5, 0, 0.2987], ["Ag", "2c", 0.5, 0.5, 0], ["Te", "8l", 0, 0.2622, 0.3799]], "relaxed_in": "r²SCAN+rVV10", "starting_structure": "a calculated one from the Alexandria database"}, "values": {"unscreened_plasma_energy_of_free_electrons_eV": 4.16, "least_unscreened_plasma_energy_over_polarisations_eV": 0.25, "polarisation_of_plasmon_and_onset": "along b", "lowest_plasmon_eV": 10.12, "interband_onset_eV": null, "reflectance_percent": {"450 nm": 25, "550 nm": 33, "633 nm": 47, "650 nm": 47}, "permittivity_at_633_nm": {"ε1": -1.6, "ε2": 4.6}, "interband_ε2": {"0.5 eV": 0.14, "0.75 eV": 1.4, "1 eV": 1.3, "1.25 eV": 0.49, "1.5 eV": 0.52, "2 eV": 3.7, "3 eV": 1.0, "5 eV": 5.4}, "plasmonic_quality_−ε1/ε2_at_633_nm": 0.34, "colour_CIELAB": {"L*": 67, "a*": 12, "b*": 15, "C*": 19}, "sunlight_absorbed_by_an_opaque_piece_percent": 61, "daylight_through_a_10_nm_film_percent": 74, "width_of_hyperbolic_range_eV": 2.37, "absorption_of_a_small_sphere_in_water_um2_per_um3": {"400 to 700 nm": 26, "700 to 1350 nm": 1.2}, "mean_interband_ε2_from_800_to_2500_nm": 0.85}, "ground_state": {"method": "r²SCAN+rVV10", "program": "dft", "energy_above_hull_meV_per_atom": 96, "magnetic_order": "none"}, "notes_on_the_results": {"notes": ["A reflectance is a flat surface's at normal incidence, and the colour is that of its mirror reflection in daylight. They and ε are means over polarisations. The film is free-standing, and the sunlight is AM1.5G. The sphere is far smaller than the wavelength, and a value for a range is a mean over photon energy.", "The crystal is so anisotropic that the film is calculated from the whole tensor of ε, and not from its mean. The film's value is the daylight that passes through flat grains which are much wider than the wavelength, averaged over all their orientations, for unpolarised light that falls face on. A single crystal 10 nm thick would pass 52 to 89%, depending on its orientation. A film whose grains are far smaller than its thickness would pass 70%, by Bruggeman's effective medium. We haven't tested either model of the grains against a measured film, and grains of a size between them can give a value outside both.", "The free electrons' plasma energy is 4.16 eV (0.3 along a, 7.2 along b and 0.8 along c). The plasmon is given for light polarised along b, where the crystal conducts best. That polarisation's ε₁ first rises through zero at 3.73 eV, but with an ε₂ of 2.3 that is too damped to count as a plasmon. With such a loss a zero counts only if its width is under a fifth of its energy, and this one's width is 1.53 eV. The lowest zero that is sharp, or has little loss, is the plasmon at 10.12 eV. By axis, the lowest plasmons are: none under 8 eV (a zero at 6.40 eV is too damped) along a, none under 8 eV (a zero at 3.73 eV is too damped) along b and 2.26 eV (a zero at 0.32 eV is too damped) along c.", "Up to 8 eV, the mean ε₂ of the transitions between bands has local peaks of 1.6 at 0.9 eV, 5.0 at 1.9 eV, 6.6 at 5.2 eV and 5.9 at 6.0 eV. For light polarised along b, the ε₂ of the transitions between bands is already over 1 at 0.3 eV, the lowest energy that is looked at, so no onset is given. But it falls under 1 higher up. Counting only energies below 5 eV, it stays there longest from 1.23 eV, and that stretch ends at 1.60 eV. A clear window, in which it stays under 1 just above the plasmon, is looked for only where the plasmon lies under 5 eV.", "At 633 nm, by axis, ε is 4.0 + 0.05i along a, −8.6 + 2.3i along b and −0.14 + 11i along c. Depending on the polarisation, it reflects 11% along a, 85% along b and 45% along c, a contrast of 74 points.", "Between 0.5 and 5 eV, a small sphere of it in water absorbs with its most prominent peak at 3.12 eV, where its cross-section for each volume is 44 μm² per μm³ and ε is −2.6 + 2.2i for the polarisation that absorbs most. The sphere's plasmon needs ε₁ near −3.5 and a small ε₂.", "From 0.3 eV, the lowest energy that is looked at, to 2.67 eV the crystal is hyperbolic: ε₁ is negative for one polarisation and positive for another, and in both larger in size than ε₂. The loss matters least at 1.43 eV, where ε is 3.9 + 0.01i along a, −21 + 2.3i along b and 8.8 + 0.52i along c. Its upper end is set by the negative ε₁, and just beyond it ε is −3.0 + 3.1i along b. The next widest such range is from 2.95 to 3.23 eV.", "Its free electrons move almost only along one direction. Such a metal often opens a gap by a Peierls distortion, which needs a larger cell or less symmetry than the relaxation allows."]}, "run_times": {"this_property": ["r²SCAN+rVV10 single point with independent-particle optics (8 atoms, 240 k-points, 120-point k-mesh for the optics, 138 bands, k·p interpolation between the k-points): 89 s on 4 vCPUs (Intel Xeon)."]}}